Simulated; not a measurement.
{"material": "P2₁/c MoO₂(10-1) on Pm-3m NiAl(110)", "family": "joints between two conductors", "design": {"substrate": "NiAl", "film": "MoO2", "fit": 1}, "method": "One abrupt interface between two stoichiometric slabs in vacuum, at 0 K, with the film strained to the substrate. Indices are on the axes of each space group's standard setting. Each crystal was relaxed beforehand in r²SCAN+rVV10 in VASP. The learned potential PET-MAD ranked its faces and endings, and with D3 chose the arrangement, and but for magnetic metals and some other magnets set the film's thinning and inner displacements and each slab's far face, which DFT holds as they are. r²SCAN+rVV10 in our DFT code (PAW, 480 eV, dipole correction) relaxed up to 6 Å on each side of the interface, and the same atoms of each slab alone, for up to three pairs of endings. The values are those of the pair with the highest work of separation less the cost of its two cuts, which is the potential's less what the bare slabs gain in DFT.", "check_against_measurements": {"summary": "The works were compared with published values for 30 pairs. The 6 pairs of solid elements, whose values rest on estimated surface energies, were 0.27 J/m² off (root mean square), but the 24 of a metal on a carbide, nitride or boride, mostly measured as liquid drops and then raised by 28% (the median by which the solid metals' calculated surface energies exceed their liquids' measured surface tensions), were 1.3 J/m² too high on average, and their differences hardly beat predicting none (1.15 against 1.26 J/m²). The work functions of 41 faces, nearly all of elements, were 0.31 eV off, and 0.11 eV too low on average. Works between other compounds, and the distance, are unchecked. About a fifth of the library was added after this comparison: most of its magnets, ordered alloys and semimetals, every crystal of over 24 atoms, and those with Pr, Nd or a noble gas.", "properties": {"work of separation": {"bar": "missed, with an error in a change of 1.18 J/m², against a bar of 0.45 and 1.44 for predicting no change", "least_change_taken_as_resolved": "1.45 J/m²"}, "contact potential": {"bar": "missed, with an error in a change of 0.41 eV, against a bar of 0.30 and 0.82 for predicting no change", "least_change_taken_as_resolved": "0.45 eV"}}}, "warnings": ["MoO₂ is taken to have no magnetic order, and so has no spin here, whether or not r²SCAN would give it a moment.", "Nothing tests how far the two crystals would react in time, or whether this interface could be grown. Other faces, endings or oxygen contents can give very different values."], "caution": "Some of these results are doubtful; see the notes after them.", "substrate": {"formula": "NiAl", "space_group": "Pm-3m", "lattice_lengths_A": [2.857, 2.857, 2.857], "face": "(110)", "cells_in_the_ending": 1, "outer_planes_before_relaxing": "NiAl, NiAl at 2.0 Å", "on_the_relaxed_bare_face": "each element's outermost atom lies at a depth of 0.0 Å for Al and 0.2 Å for Ni", "bare_work_function_eV": 4.93}, "film": {"formula": "MoO2", "space_group": "P2_1/c", "lattice_lengths_A": [5.534, 4.865, 5.636], "face": "(10-1)", "cells_in_the_ending": 1, "outer_planes_before_relaxing": "O₂, Mo₂ at 1.1 Å, O₂ at 2.2 Å, O₂ at 2.5 Å (the cut goes through a plane of O₃, and leaves it partly filled, with O₂)", "on_the_relaxed_bare_face": "each element's outermost atom lies at a depth of 0.0 Å for O and 1.2 Å for Mo", "note": "The lattice lengths are the unstrained crystal's, and the bare levels the strained film's.", "bare_work_function_eV": 4.87}, "fit": "4 cells of MoO₂(10-1) on 9 of NiAl(110), with [010] along [1-13], in 103.9 Å² and 228 atoms; the film is strained by −0.1% and −4.1% in the plane and +2.6% along its normal", "values": {"work_of_separation_J_per_m2": 1.8, "shortest_distance_across_A": 1.79, "contact_potential_eV": -0.06}, "standard_errors": {}, "definitions": {"work_of_separation_J_per_m2": "The energy to part the interface into two relaxed slabs, with the film still strained.", "shortest_distance_across_A": "The shortest distance between an atom of the substrate and one of the film.", "contact_potential_eV": "The film's work function less the substrate's, on the bare faces that join."}, "search": ["the learned potential PET-MAD, with D3's dispersion, relaxed 32 placings, and has a work of separation of 1.43 J/m² for this one", "NiAl ends, before relaxing and in one cell of its face, in NiAl, NiAl at 2.0 Å", "MoO₂ ends, before relaxing and in one cell of its face, in O₂, Mo₂ at 1.1 Å, O₂ at 2.2 Å, O₂ at 2.5 Å (the cut goes through a plane of O₃, and leaves it partly filled, with O₂)"], "other_endings": [], "bonding": "shortest distance across 1.79 Å (O–Al, the film's atom first); contacts within 1.17 times their covalent radii and 0.7 Å of both atoms' shortest: O–Al 7.7 per nm² at 1.79–2.03 Å, O–Ni 4.8 per nm² at 1.87–2.10 Å, Mo–Ni 5.8 per nm² at 2.60–3.17 Å, Mo–Al 2.9 per nm² at 2.79–3.05 Å", "structure": {"cell_A": [[8.572, 4.041, 0.0], [-8.572, 8.082, 0.0], [0.0, 0.0, 38.4]], "symbols": "Ni Al Ni Al Ni Al Ni Al Ni Al Ni Al Ni Al Ni Al Ni Al Ni Al Ni Al Ni Al Ni Al Ni Al Ni Al Ni Al Ni Al Ni Al Ni Al Ni Al Ni Al Ni Al Ni Al Ni Al Ni Al Ni Al Ni Al Ni Al Ni Al Ni Al Ni Al Ni Al Ni Al Ni Al Ni Al Ni Al Ni Al Ni Al Ni Al Ni Al Ni Al Ni Al Ni Al Ni Al Ni Al Ni Al Ni Al Ni Al Ni Al Ni Al Ni Al Ni Al Ni Al Ni Al O O Mo Mo O O O O Mo Mo O O O O Mo Mo O O O O Mo Mo O O O O Mo Mo O O O O Mo Mo O O O O Mo Mo O O O O Mo Mo O O O O Mo Mo O O O O Mo Mo O O O O Mo Mo O O O O Mo Mo O O O O Mo Mo O O O O Mo Mo O O O O Mo Mo O O O O Mo Mo O O O O Mo Mo O O O O Mo Mo O O O O Mo Mo O O O O Mo Mo O O", "substrate_atoms": 108, "positions_from_the_learned_potential_A": [[2.86, 2.02, 7.45], [-4.29, 8.09, 7.32], [-5.72, 8.08, 9.43], [4.28, 2.02, 9.38], [2.86, 2.02, 11.4], [-4.29, 8.08, 11.41], [-5.72, 8.09, 13.45], [-4.29, 10.1, 13.42], [2.92, 2.02, 15.51], [-4.3, 8.09, 15.46], [-5.81, 7.96, 17.45], [4.28, 2.07, 17.84], [-2.86, 6.06, 7.45], [-1.43, 4.04, 7.32], [-2.86, 4.04, 9.43], [-1.43, 6.06, 9.38], [-2.86, 6.06, 11.4], [-1.43, 4.04, 11.41], [-2.86, 4.05, 13.39], [-1.43, 6.07, 13.4], [-2.88, 6.06, 15.43], [-1.42, 4.06, 15.37], [-2.9, 4.06, 17.17], [-1.49, 6.03, 17.41], [-2.86, 10.1, 7.45], [-1.43, 8.09, 7.32], [-2.86, 8.08, 9.43], [-1.43, 10.1, 9.38], [-2.86, 10.1, 11.4], [-1.43, 8.08, 11.41], [-2.87, 8.07, 13.42], [-1.44, 10.11, 13.44], [-2.89, 10.12, 15.46], [-1.42, 8.08, 15.4], [-2.73, 8.12, 17.31], [-1.45, 10.09, 17.38], [0.0, 2.02, 7.45], [-7.14, 8.09, 7.32], [8.57, 4.04, 9.43], [1.43, 2.02, 9.38], [0.0, 2.02, 11.4], [-7.14, 8.08, 11.41], [-0.0, 0.01, 13.43], [1.43, 2.02, 13.45], [-0.05, 2.04, 15.51], [-7.15, 8.11, 15.44], [0.21, 0.17, 17.41], [1.42, 2.17, 17.44], [0.0, 6.06, 7.45], [1.43, 4.04, 7.32], [-0.0, 4.04, 9.43], [1.43, 6.06, 9.38], [0.0, 6.06, 11.4], [1.43, 4.04, 11.41], [0.01, 4.04, 13.41], [1.43, 6.06, 13.39], [0.01, 6.07, 15.39], [1.44, 4.04, 15.39], [0.02, 4.16, 17.33], [1.52, 6.08, 17.37], [0.0, 10.1, 7.45], [1.43, 8.09, 7.32], [-0.0, 8.08, 9.43], [1.43, 10.1, 9.38], [0.0, 10.1, 11.4], [1.43, 8.08, 11.41], [-0.01, 8.08, 13.42], [1.41, 10.11, 13.41], [-0.0, 10.13, 15.46], [1.39, 8.11, 15.42], [-0.04, 7.9, 17.43], [1.33, 10.09, 17.66], [2.86, 6.06, 7.45], [4.29, 4.04, 7.32], [2.86, 4.04, 9.43], [4.28, 6.06, 9.38], [2.86, 6.06, 11.4], [4.29, 4.04, 11.41], [2.87, 4.05, 13.41], [4.31, 6.06, 13.41], [2.86, 6.05, 15.4], [4.34, 4.06, 15.41], [2.96, 4.11, 17.22], [4.22, 6.16, 17.41], [-5.71, 6.06, 7.45], [-4.29, 4.04, 7.32], [2.86, 8.08, 9.43], [-4.29, 6.06, 9.38], [-5.71, 6.06, 11.4], [4.29, 8.08, 11.41], [2.84, 8.08, 13.41], [-4.3, 6.07, 13.41], [-5.77, 6.08, 15.43], [4.26, 8.08, 15.34], [2.88, 8.16, 17.28], [-4.3, 6.03, 17.37], [5.71, 6.06, 7.45], [7.14, 4.04, 7.32], [5.71, 4.04, 9.43], [-1.43, 2.02, 9.38], [5.71, 6.06, 11.4], [7.14, 4.04, 11.41], [5.74, 4.04, 13.45], [-1.42, 2.02, 13.43], [5.77, 6.06, 15.49], [7.15, 4.06, 15.5], [5.6, 4.12, 17.53], [-1.34, 2.23, 17.75], [4.71, 7.14, 31.08], [-5.42, 5.31, 30.77], [5.26, 5.92, 29.75], [-4.37, 4.2, 29.61], [-3.88, 6.02, 28.87], [-2.77, 3.48, 28.68], [4.15, 5.29, 28.38], [3.03, 7.69, 28.26], [-2.78, 6.69, 27.28], [2.72, 5.94, 27.16], [-3.09, 4.93, 26.29], [-2.08, 2.29, 26.13], [2.74, 9.16, 25.89], [3.91, 6.62, 25.75], [-4.33, 4.41, 24.83], [-5.36, 6.62, 24.68], [-2.84, 3.42, 23.82], [-3.82, 5.93, 23.67], [3.13, 7.74, 23.37], [4.14, 5.1, 23.22], [-1.71, 4.08, 22.34], [1.68, 8.39, 22.2], [-2.05, 2.29, 21.37], [-3.19, 4.71, 21.22], [3.76, 6.52, 20.85], [2.81, 9.05, 20.65], [5.33, 5.79, 19.93], [-4.2, 3.98, 19.66], [-3.74, 5.96, 19.07], [-2.36, 3.32, 18.91], [-1.72, 10.17, 31.08], [5.29, 4.3, 30.77], [-1.17, 8.95, 29.75], [6.35, 3.19, 29.61], [6.84, 5.01, 28.87], [-0.63, 10.55, 28.68], [-2.28, 8.32, 28.38], [5.17, 2.64, 28.26], [-0.64, 1.64, 27.28], [-3.7, 8.97, 27.16], [7.62, 3.92, 26.29], [0.06, 9.36, 26.13], [4.89, 4.11, 25.89], [-2.52, 9.65, 25.75], [6.39, 3.4, 24.83], [5.35, 5.61, 24.68], [-0.71, 10.49, 23.83], [6.9, 4.93, 23.67], [5.27, 2.69, 23.37], [-2.29, 8.14, 23.22], [0.43, 11.14, 22.37], [3.8, 3.33, 22.22], [0.08, 9.39, 21.39], [7.55, 3.72, 21.22], [-2.64, 9.55, 20.85], [4.92, 3.95, 20.69], [-1.06, 8.84, 19.85], [-2.06, 11.1, 19.75], [6.93, 4.88, 18.86], [-0.22, 10.52, 18.76], [0.42, 5.12, 31.08], [-1.14, 7.33, 30.77], [0.97, 3.9, 29.75], [-0.08, 6.22, 29.61], [0.41, 8.04, 28.87], [1.52, 5.5, 28.68], [-0.14, 3.26, 28.38], [-1.26, 5.67, 28.26], [1.51, 8.71, 27.28], [-1.56, 3.92, 27.16], [1.19, 6.96, 26.29], [2.2, 4.31, 26.13], [-1.54, 7.14, 25.89], [-0.38, 4.6, 25.75], [-0.04, 6.43, 24.83], [-1.08, 8.64, 24.68], [1.44, 5.43, 23.84], [0.48, 7.96, 23.69], [-1.15, 5.72, 23.36], [-0.14, 3.09, 23.21], [2.56, 6.1, 22.36], [-2.6, 6.35, 22.2], [2.25, 4.31, 21.35], [1.02, 6.72, 21.34], [-0.5, 4.48, 20.81], [-1.53, 7.05, 20.66], [1.06, 3.87, 19.85], [0.06, 6.08, 19.7], [0.6, 8.0, 19.2], [1.92, 5.56, 19.05], [-6.01, 8.15, 31.08], [1.0, 2.28, 30.77], [-5.46, 6.93, 29.75], [2.06, 1.17, 29.61], [2.55, 2.99, 28.87], [-4.91, 8.53, 28.68], [-6.57, 6.3, 28.38], [0.89, 0.62, 28.26], [3.65, 3.66, 27.28], [0.58, 10.99, 27.16], [3.34, 1.9, 26.29], [-4.22, 7.34, 26.13], [0.6, 2.09, 25.89], [-6.8, 7.63, 25.75], [2.1, 1.38, 24.83], [1.06, 3.59, 24.68], [-4.99, 8.47, 23.83], [2.61, 2.9, 23.68], [0.99, 0.67, 23.37], [2.0, 10.16, 23.22], [-3.85, 9.14, 22.35], [-0.46, 1.32, 22.21], [-4.19, 7.38, 21.4], [3.22, 1.69, 21.23], [-6.94, 7.49, 20.87], [0.62, 1.99, 20.65], [-5.31, 6.86, 19.91], [-6.41, 9.02, 19.77], [2.66, 2.78, 18.79], [-4.59, 8.62, 18.88]], "relaxed_positions_A": [[2.86, 2.02, 7.45], [-4.29, 8.09, 7.32], [-5.72, 8.08, 9.43], [4.28, 2.02, 9.38], [2.86, 2.02, 11.4], [-4.29, 8.08, 11.41], [-5.71, 8.07, 13.46], [-4.29, 10.09, 13.44], [2.93, 1.98, 15.55], [-4.29, 8.06, 15.49], [-5.86, 7.98, 17.49], [4.41, 1.92, 17.67], [-2.86, 6.06, 7.45], [-1.43, 4.04, 7.32], [-2.86, 4.04, 9.43], [-1.43, 6.06, 9.38], [-2.86, 6.06, 11.4], [-1.43, 4.04, 11.41], [-2.86, 4.05, 13.39], [-1.42, 6.05, 13.42], [-2.88, 6.04, 15.46], [-1.42, 4.04, 15.38], [-2.9, 4.04, 17.21], [-1.46, 6.0, 17.44], [-2.86, 10.1, 7.45], [-1.43, 8.09, 7.32], [-2.86, 8.08, 9.43], [-1.43, 10.1, 9.38], [-2.86, 10.1, 11.4], [-1.43, 8.08, 11.41], [-2.86, 8.05, 13.43], [-1.41, 10.09, 13.44], [-2.85, 10.06, 15.44], [-1.36, 8.05, 15.39], [-2.64, 8.05, 17.27], [-1.42, 10.08, 17.4], [0.0, 2.02, 7.45], [-7.14, 8.09, 7.32], [8.57, 4.04, 9.43], [1.43, 2.02, 9.38], [0.0, 2.02, 11.4], [-7.14, 8.08, 11.41], [-0.01, 0.01, 13.43], [1.45, 2.01, 13.46], [-0.06, 2.03, 15.52], [-7.13, 8.09, 15.43], [0.18, 0.11, 17.36], [1.4, 2.15, 17.47], [0.0, 6.06, 7.45], [1.43, 4.04, 7.32], [-0.0, 4.04, 9.43], [1.43, 6.06, 9.38], [0.0, 6.06, 11.4], [1.43, 4.04, 11.41], [0.02, 4.02, 13.43], [1.44, 6.04, 13.41], [0.04, 6.03, 15.45], [1.47, 4.0, 15.44], [-0.04, 4.11, 17.35], [1.54, 5.99, 17.42], [0.0, 10.1, 7.45], [1.43, 8.09, 7.32], [-0.0, 8.08, 9.43], [1.43, 10.1, 9.38], [0.0, 10.1, 11.4], [1.43, 8.08, 11.41], [0.02, 8.06, 13.41], [1.42, 10.1, 13.43], [0.03, 10.1, 15.5], [1.42, 8.07, 15.43], [0.03, 7.89, 17.46], [1.35, 10.04, 17.71], [2.86, 6.06, 7.45], [4.29, 4.04, 7.32], [2.86, 4.04, 9.43], [4.28, 6.06, 9.38], [2.86, 6.06, 11.4], [4.29, 4.04, 11.41], [2.87, 4.04, 13.43], [4.33, 6.04, 13.43], [2.88, 6.02, 15.4], [4.36, 4.02, 15.43], [3.06, 3.98, 17.3], [4.22, 6.09, 17.42], [-5.71, 6.06, 7.45], [-4.29, 4.04, 7.32], [2.86, 8.08, 9.43], [-4.29, 6.06, 9.38], [-5.71, 6.06, 11.4], [4.29, 8.08, 11.41], [2.85, 8.06, 13.4], [-4.3, 6.06, 13.43], [-5.77, 6.07, 15.48], [4.27, 8.06, 15.35], [2.91, 8.09, 17.31], [-4.31, 6.02, 17.44], [5.71, 6.06, 7.45], [7.14, 4.04, 7.32], [5.71, 4.04, 9.43], [-1.43, 2.02, 9.38], [5.71, 6.06, 11.4], [7.14, 4.04, 11.41], [5.75, 4.01, 13.46], [-1.43, 2.01, 13.44], [5.79, 6.03, 15.56], [7.16, 4.03, 15.51], [5.64, 4.07, 17.62], [-1.35, 2.2, 17.83], [4.64, 7.19, 31.17], [-5.5, 5.36, 30.86], [5.19, 5.97, 29.84], [-4.44, 4.25, 29.7], [-3.95, 6.07, 28.95], [-2.84, 3.53, 28.77], [4.08, 5.34, 28.47], [2.96, 7.74, 28.35], [-2.85, 6.75, 27.37], [2.65, 5.99, 27.25], [-3.16, 4.99, 26.37], [-2.15, 2.34, 26.22], [2.67, 9.21, 25.98], [3.84, 6.67, 25.84], [-4.4, 4.46, 24.92], [-5.44, 6.67, 24.77], [-2.92, 3.47, 23.91], [-3.89, 5.98, 23.76], [3.07, 7.78, 23.46], [4.07, 5.15, 23.3], [-1.79, 4.11, 22.43], [1.63, 8.43, 22.27], [-2.13, 2.33, 21.47], [-3.28, 4.74, 21.32], [3.68, 6.55, 20.92], [2.75, 9.08, 20.76], [5.25, 5.81, 20.0], [-4.26, 4.0, 19.77], [-3.82, 5.97, 19.16], [-2.46, 3.32, 18.98], [-1.79, 10.22, 31.17], [5.22, 4.35, 30.86], [-1.24, 9.0, 29.84], [6.28, 3.24, 29.7], [6.76, 5.06, 28.95], [-0.7, 10.6, 28.77], [-2.35, 8.37, 28.47], [5.1, 2.69, 28.35], [-0.71, 1.69, 27.37], [-3.78, 9.02, 27.25], [7.55, 3.98, 26.37], [-0.01, 9.41, 26.22], [4.82, 4.16, 25.98], [-2.59, 9.7, 25.84], [6.32, 3.45, 24.92], [5.28, 5.66, 24.77], [-0.79, 10.54, 23.91], [6.83, 4.97, 23.76], [5.21, 2.73, 23.46], [-2.36, 8.18, 23.31], [0.37, 11.18, 22.45], [3.75, 3.36, 22.3], [0.02, 9.42, 21.46], [7.46, 3.76, 21.32], [-2.72, 9.58, 20.91], [4.86, 3.97, 20.78], [-1.12, 8.88, 19.93], [-2.1, 11.12, 19.86], [6.85, 4.9, 19.02], [-0.29, 10.52, 18.81], [0.35, 5.17, 31.17], [-1.21, 7.38, 30.86], [0.9, 3.95, 29.84], [-0.15, 6.27, 29.7], [0.34, 8.09, 28.95], [1.44, 5.55, 28.77], [-0.21, 3.32, 28.47], [-1.33, 5.72, 28.35], [1.44, 8.77, 27.37], [-1.63, 3.97, 27.25], [1.12, 7.01, 26.37], [2.13, 4.36, 26.22], [-1.61, 7.19, 25.98], [-0.45, 4.65, 25.84], [-0.11, 6.48, 24.92], [-1.15, 8.69, 24.77], [1.36, 5.49, 23.92], [0.41, 8.01, 23.77], [-1.22, 5.75, 23.44], [-0.22, 3.13, 23.29], [2.5, 6.15, 22.45], [-2.67, 6.4, 22.27], [2.16, 4.35, 21.47], [0.95, 6.77, 21.42], [-0.61, 4.53, 20.9], [-1.59, 7.08, 20.77], [0.98, 3.9, 19.96], [0.02, 6.08, 19.84], [0.51, 8.0, 19.26], [1.82, 5.57, 19.13], [-6.08, 8.2, 31.17], [0.93, 2.33, 30.86], [-5.53, 6.98, 29.84], [1.99, 1.22, 29.7], [2.48, 3.04, 28.95], [-4.98, 8.58, 28.77], [-6.64, 6.35, 28.47], [0.82, 0.67, 28.35], [3.58, 3.71, 27.37], [0.51, 11.04, 27.25], [3.26, 1.96, 26.37], [-4.3, 7.39, 26.22], [0.53, 2.14, 25.98], [-6.88, 7.68, 25.84], [2.03, 1.43, 24.92], [0.99, 3.64, 24.77], [-5.07, 8.53, 23.9], [2.54, 2.95, 23.77], [0.92, 0.71, 23.45], [1.93, 10.2, 23.31], [-3.91, 9.18, 22.44], [-0.53, 1.35, 22.29], [-4.26, 7.4, 21.5], [3.14, 1.74, 21.33], [-7.01, 7.54, 20.94], [0.54, 2.0, 20.74], [-5.37, 6.92, 19.98], [-6.45, 9.07, 19.87], [2.4, 2.82, 18.92], [-4.67, 8.69, 18.93]], "largest_force_eV_per_A": 0.047}, "notes_on_the_results": {"warnings": ["Alone, the slab of MoO₂ has rearranged, moving an atom of O by 1.2 Å. Its bare levels are that slab's, and the work is measured against it."]}, "run_times": ["structure search with the learned potential PET-MAD and D3 (228 atoms): 429 s on 16 vCPUs (AMD EPYC).", "r²SCAN+rVV10 relaxation of a slab in our DFT code, 3 runs (108 to 228 atoms): 59 to 1,274 s each on 16 vCPUs (AMD EPYC, Intel Xeon).", "r²SCAN+rVV10 single point of a slab in our DFT code (228 atoms): 434 s on 60 vCPUs (AMD EPYC).", "r²SCAN+rVV10 single point of a slab in our DFT code, 2 runs (108 to 120 atoms): 91 to 154 s each on 16 vCPUs (Intel Xeon)."]}